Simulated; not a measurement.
{"formula": "Sc2MgC", "space_group": "R-3m", "property": "orbital make-up of the electronic states", "method": {"name": "r²SCAN, with Löwdin's projections of the states", "program": "our DFT code", "known_error": "In our tests on 61 crystals, our DFT code and VASP agreed within 0.05 eV on a centre and 1 point on a share nine times in ten, but another choice of orbitals often changes a share by 10 to 60% of itself, and typically moves a centre by 0.1 eV, or by 0.3 for an early metal's d and 0.7 for a metal's p."}, "notes": ["Our DFT code projects the states on free atoms' orbitals, made orthogonal by Löwdin's method, and our own script averages over energy, so counts and shares are approximate.", "A shell's centre is the mean energy of the middle 80% of its filled states, over all its element's atoms, and its marks are the means around their 10% and 90% points. Its count includes its share of the bonds, so a formally empty shell has one too.", "Energies are from the Fermi level, and states are counted down to −17 eV. A shell may have gaps between its marks, so its centre is a mean and needn't be a level. Weight in a distant band can pull a mark far out, and the centre too.", "Densities of states are of both spins, and are converged to about 5%, except beside narrow peaks and in dips. Those at the Fermi level are averaged over about 0.1 eV, so beside a steep edge they take in its tail.", "The rest of the states lies in shells that aren't named, such as most elements' outer s, or in no orbital, as between the atoms. Most metals' empty p shells aren't projected on, so their neighbours' counts and shares take in part of that weight.", "The d shell of Sc is wide enough to take in part of the neighbours' states, so its weight in the filled states and at the Fermi level can be too high."], "caution": "The crystal's structure or ground state is in some doubt; see the notes after the results.", "structure": {"cell": {"a": 3.317, "c": 24.285}, "sites": [["Sc", "6c", 0, 0, 0.2171], ["Mg", "3a", 0, 0, 0], ["C", "3b", 0, 0, 0.5]], "relaxed_in": "r²SCAN", "starting_structure": "a calculated one from the Alexandria database"}, "values": {"filled_shells": {"Sc 3d": {"electrons_per_atom": 1.8, "centre_eV": -1.88, "lower_mark_eV": null, "upper_mark_eV": -0.3}, "C 2p": {"electrons_per_atom": 3.5, "centre_eV": -2.26, "lower_mark_eV": -3.5, "upper_mark_eV": -1.3}}, "states_at_the_fermi_level_per_eV_per_atom": 0.36, "mean_states_per_eV_per_atom_in_ranges_from_the_fermi_level": {"−1.5 to 0 eV": 0.54, "−0.3 to 0 eV": 0.55, "0 to 0.3 eV": 0.33, "0 to 1.5 eV": 0.53}, "shares_at_the_fermi_level_percent": {"Sc 3d": 64, "C 2p": 3, "the rest": 33}, "states_at_the_fermi_level_per_eV_per_atom_of_its_element": {"Sc 3d": 0.47, "C 2p": 0.041}}, "ground_state": {"method": "r²SCAN", "program": "our DFT code", "energy_above_hull_meV_per_atom": 0, "magnetic_order": "antiferromagnetic"}, "notes_on_the_results": {"notes": ["Part of Sc 3d lies far down, among the s bands, which pull its lower mark down to −6.2 eV, so that isn't given as a value.", "Within 1.5 eV of the Fermi level the density of states, per eV and atom and averaged over about 0.1 eV, is highest (1.33) at the lower end of that range. Within 1.5 eV of the Fermi level it is lowest (0.28) at −1.15 eV.", "The remaining notes are on the crystal's structure and ground state.", "Only some starts reach its moments, and DFT often gives such a metal moments that the real one lacks, so this one's may not be real."]}, "run_times": {"this_property": ["Our DFT code, r²SCAN single point with density of states (8 atoms, 12×12×12 k-mesh, 23×23×23 k-mesh for the density of states, spin-polarised): 2.1 min on 16 vCPUs (AMD EPYC)."]}}